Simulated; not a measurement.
{"material": "amorphous SiO₂/largely crystalline HfO₂ with an oxide layer of 75% Al and 25% Eu", "family": "dipole layers between amorphous silica and largely crystalline hafnia", "design": {"dopant": "Eu", "codopant": "Al", "share": 75}, "added_cations_1e14_per_cm2": {"Al": 5.44, "Eu": 1.81}, "method": "Learned potentials made this structure. NEP89 quenched the two films, and PET-MAD relaxed them, and then, with every mass set to 25 u, melted the middle of the stack at 5000 K, held it at 3200 K for 4.5 ps, cooled it to 1400 K in 9 ps and then to 100 K, and relaxed it. r²SCAN in VASP at 420 eV (PAW, Γ point, dipole correction) then relaxed it for up to 12 steps, towards 0.12 eV/Å. Atoms tagged 0 stayed where the potentials put them, and those tagged 2 moved as one body. A threshold shift is the vacuum step of a blank, which is the same stack with a layer of HfO₂, less this stack's. The learned potential is poor for open 4f shells, so it melted Y in place of Eu, and only the DFT relaxation tells the two apart. There Eu is trivalent, with its 4f electrons held in the core, so their levels are left out of the gap. Our DFT code has no PAW file of Eu, Gd or Yb with 4f in the core, so VASP calculated these cells. The undoped ones are our DFT code's.", "check_against_measurements": "This method missed its check: for six elements, differences between mean shifts were 0.32 V off, where 0.25 was allowed and predicting no change gives 0.44. That supports a large change's direction, and not its size. The other quantities are unchecked. Measured with Al alone, in other stacks: +40 mV for each 10¹⁴/cm² (Suarez-Segovia et al., IEEE Electron Device Letters), and +0.12 V for 0.56 nm of its oxide (Zheng et al., IEEE Transactions on Electron Devices, 2022). No measured shift was compared for Eu.", "limits": "There is no silicon channel, gate metal or fixed charge, and the layer was put at the interface by hand. The potentials have no explicit long-range electrostatics. PET-MAD's energies favour large dipoles more than r²SCAN's do, so it probably exaggerates differences between layers. The slab's free faces can set its gap. The melt's height is fixed by an assumed volume for each oxide, which the added thickness mostly repeats.", "note": "This is one small glass. Its step scatters from glass to glass by 0.6 to 1.2 V, depending on the layer, so only the mean of many is a prediction. A state's shares are of its weight inside VASP's PAW spheres, and another division would give other shares.", "zero_of_the_shifts": "The blank only adds HfO₂ to HfO₂, which should shift nothing, yet its vacuum step lies 0.26 ± 0.05 V from that of the stack with no layer, for an unknown cause. So the zero of these shifts is unsure by about that much, and those from the blank were mostly more negative than the measured ones.", "threshold_shift_of_all_cells_V": {"mean": 0.061, "standard_error": 0.088, "cells": 125, "mean_from_the_stack_with_no_layer": 0.329}, "r2SCAN": {"vacuum_step_hafnia_less_silica_eV": -1.754, "slab_gap_eV": 4.401, "highest_filled_state_shares": {"O": 0.98, "Si": 0.01, "Hf": 0.01, "Eu": 0.01, "Al": 0.0}, "lowest_empty_state_shares": {"O": 0.14, "Si": 0.01, "Hf": 0.81, "Eu": 0.04, "Al": 0.0}, "threshold_shift_V": 0.738, "largest_force_left_eV_per_angstrom": 0.114, "dopants": {"Al": {"effective_coordination_number": 4.22, "oxygen_bond_angstrom": 1.792, "share_of_its_oxygens_on_Si": 0.43, "share_of_its_oxygens_on_Hf": 0.57}, "Eu": {"effective_coordination_number": 4.23, "oxygen_bond_angstrom": 2.301, "share_of_its_oxygens_on_Si": 0.7, "share_of_its_oxygens_on_Hf": 0.4}}, "Si_O_Si_bridges": 39, "oxygens_on_one_Si": 18, "O_O_bonds": 0}, "structure_from_the_learned_potentials": {"cell_angstrom": [10.5, 10.5, 29.0], "elements": "O Si O O O Si Si Si Si O O Si O O O O Si O O O O O O Si O Si O O O O O Si O O O O Si O O Si O O Si O Si Si O O O Si Si Si Si O Si Si O Si O O O Si Si O O O O O O O O O O Hf O O O Hf Hf Hf O O O Hf O O O O Hf Hf Hf Hf O Hf Hf O O O O O Hf Hf O O O Hf Hf Hf O O O O O O O Hf O O O O O O O Hf O O Hf Hf Hf O O Hf O O O O Hf O O O O O O Hf O O Eu O O O O O Al Al O O Al O O O Al Al Al Eu", "tags": "10011101111111000001100011010111011110101011100001010001110100000111000122221112212121111111212211222121222122221112111221121212211122112211221211111111111111111111", "positions_angstrom": [[6.702, 8.963, 13.599], [4.524, 10.298, 5.957], [1.972, 4.996, 6.503], [3.13, 0.022, 9.754], [2.81, 7.128, 13.294], [4.432, 3.005, 12.363], [3.104, 3.962, 7.073], [1.417, 7.797, 13.965], [5.724, 7.282, 10.118], [1.144, 8.786, 10.246], [10.033, 6.741, 10.647], [1.857, 10.212, 10.731], [5.573, 1.898, 12.474], [7.24, 4.626, 10.894], [4.598, 0.019, 7.595], [3.506, 0.895, 5.294], [0.924, 6.164, 6.968], [7.426, 4.479, 6.35], [9.435, 8.549, 8.667], [0.81, 1.489, 13.956], [8.502, 7.454, 12.492], [1.912, 10.171, 6.898], [0.801, 6.593, 8.537], [9.848, 1.529, 6.301], [0.63, 0.798, 10.638], [9.709, 6.451, 12.195], [3.828, 8.836, 5.733], [8.532, 4.594, 15.287], [4.62, 3.964, 6.406], [2.52, 5.331, 11.245], [4.552, 6.183, 10.006], [0.121, 7.721, 9.51], [3.237, 8.404, 8.251], [7.384, 3.448, 13.428], [0.355, 6.864, 13.216], [4.288, 4.616, 13.116], [6.966, 7.522, 12.972], [7.57, 10.186, 7.55], [4.301, 10.241, 17.497], [2.565, 8.672, 6.777], [5.767, 4.463, 15.42], [9.697, 3.078, 6.708], [7.087, 4.67, 14.444], [6.006, 7.391, 11.685], [4.61, 0.554, 16.054], [2.15, 1.126, 6.177], [9.974, 0.565, 7.614], [9.91, 5.659, 6.584], [6.497, 2.114, 6.937], [3.648, 4.856, 10.1], [7.138, 0.727, 6.367], [9.561, 0.928, 11.042], [8.919, 4.444, 7.056], [8.658, 4.427, 8.674], [4.135, 9.626, 8.88], [7.274, 5.012, 9.36], [5.327, 8.799, 9.625], [2.866, 5.55, 12.828], [6.092, 4.233, 8.552], [2.521, 10.388, 12.17], [2.488, 2.455, 7.072], [8.942, 10.105, 8.432], [6.124, 3.7, 7.009], [1.508, 7.546, 6.294], [8.492, 1.073, 5.522], [6.974, 6.634, 9.27], [8.654, 0.263, 9.878], [9.557, 4.856, 12.547], [3.309, 4.565, 8.538], [6.03, 0.002, 5.421], [0.724, 1.404, 5.444], [4.173, 3.462, 10.813], [3.63, 2.754, 21.888], [5.38, 3.871, 22.17], [0.133, 5.281, 21.688], [5.373, 5.242, 23.639], [1.938, 10.063, 19.736], [9.185, 8.098, 18.392], [7.134, 5.428, 19.686], [7.133, 1.288, 23.279], [7.131, 0.031, 21.697], [8.612, 6.896, 16.995], [1.879, 10.491, 23.651], [5.19, 5.882, 16.957], [7.128, 8.005, 21.88], [5.894, 1.178, 19.363], [6.238, 0.306, 15.732], [8.846, 6.565, 19.716], [3.589, 3.84, 15.238], [3.852, 0.247, 19.605], [0.091, 5.378, 19.485], [5.556, 2.861, 18.29], [3.618, 5.282, 21.688], [2.111, 3.272, 18.192], [8.884, 3.869, 22.172], [8.877, 5.244, 23.64], [9.678, 4.311, 17.826], [0.378, 2.026, 18.552], [8.886, 10.492, 23.649], [5.381, 10.492, 23.652], [5.378, 9.122, 22.18], [5.492, 8.566, 18.011], [3.627, 0.03, 21.696], [4.593, 2.162, 16.331], [0.133, 2.754, 21.89], [3.624, 6.533, 23.273], [1.881, 3.872, 22.176], [0.011, 0.258, 19.515], [0.132, 0.032, 21.692], [0.126, 8.006, 21.883], [5.384, 2.434, 23.699], [1.873, 7.685, 23.703], [3.446, 5.774, 15.864], [3.772, 7.423, 17.947], [4.078, 4.196, 17.684], [3.632, 1.285, 23.279], [8.874, 4.008, 20.047], [1.867, 3.201, 16.091], [0.561, 7.359, 18.625], [1.883, 2.434, 23.706], [5.378, 7.682, 23.701], [1.336, 7.546, 15.549], [8.916, 9.359, 20.094], [7.125, 6.535, 23.268], [3.562, 2.084, 18.936], [7.123, 5.28, 21.684], [8.073, 0.398, 16.761], [8.878, 9.122, 22.176], [0.132, 1.283, 23.28], [1.558, 4.006, 20.029], [5.72, 3.938, 19.968], [2.083, 6.881, 17.184], [7.134, 2.756, 21.886], [8.874, 7.684, 23.7], [9.818, 9.998, 17.689], [7.302, 9.605, 18.184], [1.876, 9.122, 22.176], [3.626, 8.005, 21.889], [7.828, 2.199, 17.493], [1.497, 5.178, 17.9], [1.877, 5.242, 23.65], [8.882, 2.435, 23.706], [0.937, 9.338, 13.862], [0.126, 6.536, 23.273], [3.299, 2.427, 13.452], [9.177, 0.122, 12.427], [7.001, 0.516, 13.461], [9.125, 2.422, 11.348], [8.716, 1.31, 19.704], [5.878, 7.608, 16.354], [6.012, 6.8, 18.891], [8.881, 0.44, 14.964], [10.228, 0.086, 13.855], [8.276, 3.779, 11.938], [6.83, 6.154, 13.861], [6.906, 4.673, 17.724], [8.472, 5.175, 16.91], [5.272, 9.308, 20.011], [1.941, 4.69, 13.881], [3.572, 0.152, 14.914], [9.141, 2.772, 18.713], [2.504, 0.796, 13.645], [7.326, 0.16, 19.859], [0.236, 3.596, 14.446]]}, "structure_after_r2SCAN": {"cell_angstrom": [10.5, 10.5, 29.0], "elements": "O Si O O O Si Si Si Si O O Si O O O O Si O O O O O O Si O Si O O O O O Si O O O O Si O O Si O O Si O Si Si O O O Si Si Si Si O Si Si O Si O O O Si Si O O O O O O O O O O Hf O O O Hf Hf Hf O O O Hf O O O O Hf Hf Hf Hf O Hf Hf O O O O O Hf Hf O O O Hf Hf Hf O O O O O O O Hf O O O O O O O Hf O O Hf Hf Hf O O Hf O O O O Hf O O O O O O Hf O O Eu O O O O O Al Al O O Al O O O Al Al Al Eu", "tags": "10011101111111000001100011010111011110101011100001010001110100000111000122221112212121111111212211222121222122221112111221121212211122112211221211111111111111111111", "positions_angstrom": [[6.676, 8.984, 13.586], [4.524, 10.298, 5.957], [1.972, 4.996, 6.503], [3.127, 0.017, 9.754], [2.837, 7.166, 13.315], [4.429, 3.068, 12.346], [3.104, 3.962, 7.073], [1.425, 7.807, 13.958], [5.734, 7.297, 10.107], [1.132, 8.799, 10.255], [10.006, 6.754, 10.635], [1.854, 10.222, 10.73], [5.576, 1.965, 12.424], [7.237, 4.614, 10.892], [4.598, 0.019, 7.595], [3.506, 0.895, 5.294], [0.924, 6.164, 6.968], [7.426, 4.479, 6.35], [9.435, 8.549, 8.667], [0.856, 1.508, 13.949], [8.501, 7.456, 12.532], [1.912, 10.171, 6.898], [0.801, 6.593, 8.537], [9.848, 1.529, 6.301], [0.639, 0.824, 10.628], [9.706, 6.47, 12.183], [3.828, 8.836, 5.733], [8.506, 4.67, 15.284], [4.62, 3.964, 6.406], [2.519, 5.396, 11.24], [4.541, 6.221, 9.978], [0.12, 7.726, 9.506], [3.237, 8.404, 8.251], [7.378, 3.485, 13.443], [0.395, 6.887, 13.154], [4.296, 4.664, 13.102], [6.954, 7.54, 12.973], [7.57, 10.186, 7.55], [4.339, 10.289, 17.485], [2.565, 8.672, 6.777], [5.744, 4.5, 15.425], [9.697, 3.078, 6.708], [7.065, 4.711, 14.448], [6.023, 7.38, 11.674], [4.648, 0.615, 16.053], [2.15, 1.126, 6.177], [9.974, 0.565, 7.614], [9.91, 5.659, 6.584], [6.497, 2.114, 6.937], [3.631, 4.902, 10.085], [7.138, 0.727, 6.367], [9.574, 0.917, 11.052], [8.919, 4.444, 7.056], [8.658, 4.427, 8.674], [4.135, 9.626, 8.88], [7.272, 5.011, 9.358], [5.336, 8.816, 9.628], [2.875, 5.596, 12.821], [6.092, 4.233, 8.552], [2.516, 10.416, 12.174], [2.488, 2.455, 7.072], [8.942, 10.105, 8.432], [6.124, 3.7, 7.009], [1.508, 7.546, 6.294], [8.492, 1.073, 5.522], [6.982, 6.633, 9.269], [8.662, 0.266, 9.884], [9.548, 4.876, 12.538], [3.309, 4.565, 8.538], [6.03, 0.002, 5.421], [0.724, 1.404, 5.444], [4.144, 3.51, 10.805], [3.673, 2.843, 21.842], [5.423, 3.96, 22.123], [0.176, 5.37, 21.641], [5.416, 5.33, 23.592], [1.97, 10.138, 19.718], [9.23, 8.175, 18.365], [7.169, 5.512, 19.652], [7.176, 1.377, 23.232], [7.173, 0.12, 21.65], [8.657, 6.999, 16.963], [1.922, 10.58, 23.604], [5.178, 5.956, 16.96], [7.17, 8.094, 21.833], [5.938, 1.248, 19.32], [6.277, 0.375, 15.743], [8.871, 6.641, 19.666], [3.609, 3.89, 15.229], [3.881, 0.31, 19.572], [0.124, 5.458, 19.45], [5.57, 2.934, 18.286], [3.661, 5.37, 21.641], [2.168, 3.351, 18.197], [8.926, 3.958, 22.126], [8.919, 5.333, 23.593], [9.694, 4.403, 17.795], [0.422, 2.119, 18.551], [8.928, 10.581, 23.602], [5.423, 10.581, 23.606], [5.42, 9.211, 22.133], [5.535, 8.621, 18.01], [3.67, 0.119, 21.649], [4.615, 2.222, 16.34], [0.175, 2.843, 21.844], [3.666, 6.622, 23.226], [1.923, 3.961, 22.129], [0.051, 0.342, 19.473], [0.174, 0.121, 21.645], [0.169, 8.095, 21.836], [5.427, 2.523, 23.652], [1.915, 7.774, 23.656], [3.447, 5.811, 15.878], [3.807, 7.489, 17.901], [4.096, 4.257, 17.698], [3.674, 1.374, 23.232], [8.914, 4.089, 20.013], [1.914, 3.251, 16.114], [0.593, 7.424, 18.602], [1.926, 2.523, 23.66], [5.421, 7.771, 23.654], [1.294, 7.491, 15.532], [8.966, 9.441, 20.062], [7.168, 6.624, 23.222], [3.604, 2.144, 18.935], [7.166, 5.369, 21.637], [8.107, 0.464, 16.745], [8.921, 9.211, 22.129], [0.175, 1.372, 23.233], [1.597, 4.095, 20.006], [5.764, 4.014, 19.941], [2.108, 6.932, 17.169], [7.177, 2.844, 21.839], [8.916, 7.773, 23.653], [9.857, 10.074, 17.67], [7.34, 9.666, 18.166], [1.919, 9.211, 22.13], [3.668, 8.094, 21.842], [7.898, 2.265, 17.456], [1.53, 5.242, 17.892], [1.92, 5.331, 23.603], [8.924, 2.524, 23.659], [0.959, 9.35, 13.904], [0.169, 6.625, 23.226], [3.326, 2.475, 13.457], [9.24, 0.079, 12.429], [7.02, 0.567, 13.412], [9.09, 2.39, 11.424], [8.766, 1.392, 19.682], [5.94, 7.646, 16.373], [6.01, 6.869, 18.911], [8.94, 0.518, 14.972], [10.27, 0.108, 13.863], [8.27, 3.79, 11.949], [6.787, 6.186, 13.869], [6.929, 4.775, 17.704], [8.488, 5.284, 16.888], [5.303, 9.383, 19.985], [1.963, 4.725, 13.876], [3.612, 0.21, 14.908], [9.187, 2.849, 18.682], [2.544, 0.842, 13.637], [7.375, 0.248, 19.82], [0.22, 3.618, 14.475]]}, "run_times": ["melt and quench of 2 cells with the learned potential PET-MAD, 64 runs (164 atoms): 3,118 to 6,490 s each on 4 vCPUs (AMD EPYC).", "r²SCAN relaxation in VASP, 128 runs (164 atoms): 824 to 10,440 s each on 16 vCPUs (AMD EPYC, Intel Xeon).", "HSE06 single point in VASP, 4 runs (164 atoms): 1,146 to 2,116 s each on 16 vCPUs (AMD EPYC)."]}